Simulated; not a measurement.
{"formula": "AgAlS2", "space_group": "I-42d", "property": "core-level shift in X-ray photoemission", "of": {"line": "Al 2p", "reference": "aluminium, in space group 225"}, "method": {"name": "r²SCAN without spin–orbit coupling, with a core electron taken out of one atom in a supercell of 64 atoms, and the valence electrons relaxed (ΔSCF). Our own script subtracts the reference crystal's result", "program": "VASP 6.6.1, with our DFT code and pydefect 0.10.1 for a charged supercell's images", "known_error": "In our tests on 31 lines of mostly covalent crystals with a gap and no oxygen or halogen, it missed the measured shifts by 0.3 eV on average, usually too high, and by about 0.9 in diamond, AlN and ZnS, while in ionic oxides most shifts were about 1 eV too high."}, "notes": ["The hole leaves the supercell charged. The screening part includes a correction of +0.36 eV for its periodic images, with the electrons' permittivity of 5.0 to 5.4 that our DFT code gives in r²SCAN.", "Counted from the valence band's top, as the known error's measurements of such crystals are too, a shift tells as much of that top as of the atom's charge. Counted from the Fermi level, as most spectra are, the line would lie higher by up to that top's real distance from the conduction band. The top is r²SCAN's, whose error differs between kinds of state, so a small shift between two crystals with unlike tops may be the functional's.", "A positive shift is a higher binding energy than the reference's. The initial-state part is from the level's depth in the ground state, and the screening part is positive where the hole is screened less well than in the reference. Satellites, vibrations and surfaces are left out.", "The level's depth is from the crystal's own cell, and the screening part from two runs of the supercell with the same settings, with the hole and without. There the hole's atom is a species of its own, and the others may have softer PAW files.", "The reference was calculated at its measured structure.", "The remaining notes are on the crystal's structure and ground state.", "r²SCAN puts Cu's and Ag's filled d levels too high, so such a compound's gap is typically 0.6 to 1.1 eV too narrow, and can close."], "values": {"binding_energy_from_the_valence_band_top_eV": 73.29, "binding_energy_shift_eV": 0.59, "initial_state_part_eV": -0.6, "screening_part_eV": 1.19, "counted_from": "the valence band's top", "reference_counted_from": "the Fermi level"}, "structure": {"cell": {"a": 5.732, "c": 10.34}, "sites": [["Ag", "4a", 0, 0, 0], ["Al", "4b", 0, 0, 0.5], ["S", "8d", 0.2953, 0.25, 0.125]], "relaxed_in": "r²SCAN", "starting_structure": "a measured one from the Crystallography Open Database"}, "ground_state": {"method": "r²SCAN", "program": "our DFT code", "energy_above_hull_meV_per_atom": 0, "magnetic_order": "none"}, "run_times": {"this_property": ["Our DFT code, r²SCAN DFPT permittivity and Born charges with their ground state (8 atoms, 5×5×5 k-mesh, 5×5×5 k-mesh for the density and further k-points of its own for the field's response): 10 s on 16 vCPUs (AMD EPYC).", "pydefect, image-charge correction: 2 s on 4 vCPUs (AMD EPYC).", "Its runs, timed or not, include those on its reference."]}}